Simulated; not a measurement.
{"material": "Mo(110) on Zr-ended SrZrO₃(101) (orthorhombic perovskite structure)", "family": "metal films on oxides and halides", "design": {"metal": "Mo(110)", "substrate": "SrZrO3(101):Zr"}, "interface": "Mo(110) on Zr-ended SrZrO₃(101) (orthorhombic perovskite structure)", "metal_structure": "bcc", "model": "A clean film on a clean face, at 0 K. It is strained to a common cell with at least six of its atoms to a layer, and never to a smaller one or a multiple of that, even where the two lattices match, so it usually meets the face at many different sites. The work of adhesion is the work to part them, or twice the metal's surface energy if that is less. The contact angle follows from it by the Young–Dupré equation.", "method": "r²SCAN+rVV10 with PAW at 450 eV, in the DFT code. The learned potential PET-MAD searched for the face's reconstruction and the film's placing, and DFT relaxed the lowest that it found, with the ceramic's lower half held and the film's outer layers rigid. There is no dipole correction. Each material's crystal and surface energy, and an insulator's band edges, were calculated once beforehand, and aren't among this design's timed runs.", "check_against_measurements": {"summary": "The work of adhesion was compared with published wetting, mostly read at second hand (Harding 1970, Ogino 1973, Li 1992, Gladkikh 2015, and others). Nearly all is of liquid drops, whose works were divided by 0.78, the median ratio of the liquids' measured tensions to the calculated surface energies. On 46 pairs, changes were 0.73 J/m² off, against 0.84 for predicting none, but changes of substrate alone were no better than predicting none, and Fe, Co and Ni on silica came out about 1 J/m² too low. So the least change is supported only for a change of metal. A single contact angle, fitted to all pairs, does better, at 0.60. Pairs that reacted in the laboratory were left out, though some are allowed here, such as Ti on MgO. The angle was not scored, and the height and the barrier are unchecked. Three pairs that were found later, on Y₂O₃ and BaTiO₃, were missed by 0.4 to 0.6 J/m², and leave those figures nearly as they are. Only 16 of the listed crystals were compared, so the rest are unchecked, as are films of Sb, Bi and compounds.", "properties": {"work of adhesion": {"bar": "missed, with an error in a change of 0.73 J/m² where at most 0.45 was allowed, and 73% of signs right where 80% were needed", "least_change_taken_as_resolved": "0.8 J/m²"}}, "failed": {"a work of adhesion's change between two substrates": "an error in a change of 0.68 J/m², against a bar of 0.45 and 0.60 for predicting no change"}}, "known_limit": "The work to part is the strained film's, while the metal's surface energy is the unstrained one. The contact angle, the cap on the work of adhesion and any interface energy therefore mix the two, and may be biased where the strain changes the film's area by over 5%, as it does in this cell. The size of that bias wasn't calculated.", "warnings": ["This face's ending names its highest atoms, or an ionic crystal's highest cation, which needn't make up its whole outer plane."], "work_of_adhesion_J_per_m2": 1.79, "work_to_part_J_per_m2": 1.79, "work_to_part_before_sides_relax_J_per_m2": 2.76, "work_to_part_by_PET_MAD_J_per_m2": 1.27, "given_back_as_sides_relax_J_per_m2": {"film": 0.29, "ceramic": 0.68}, "contact_angle_degrees": 118, "metal_surface_energy_J_per_m2": 3.37, "ceramic_surface_energy_mean_of_both_faces_J_per_m2": 1.44, "first_layer_above_highest_ceramic_atom_angstrom": 1.78, "first_layer_to_nearest_ceramic_atom": {"Mo–Sr": {"least_angstrom": 4.45, "mean_angstrom": 4.77, "film_atoms": 9, "film_atoms_near_the_least": 6, "near_means_within_angstrom": 0.35}, "Mo–O": {"least_angstrom": 2.07, "mean_angstrom": 2.6, "film_atoms": 9, "film_atoms_near_the_least": 6, "near_means_within_angstrom": 0.35}, "Mo–Zr": {"least_angstrom": 2.76, "mean_angstrom": 3.1, "film_atoms": 9, "film_atoms_near_the_least": 6, "near_means_within_angstrom": 0.35}}, "in_the_top_angstrom_of_a_cell_of_the_bare_face": "8 O and 4 Zr", "area_angstrom2": 67.2, "film_principal_strains": [0.0633, 0.0044], "angle_as_laid_between_film_shortest_in_plane_bond_and_face_shortest_repeat_degrees": 0.0, "k_mesh": [3, 3, 1], "electron_barrier_with_HSE06_edges_eV": 1.56, "ceramic_HSE06_gap_on_its_mesh_eV": 5.34, "barrier_range_over_the_middle_atoms_eV": 0.66, "barrier_definition": "The bulk's HSE06 conduction edge, lined up on the electrostatic potential at the slab's middle atoms, less the slab's r²SCAN+rVV10 Fermi level. The range is the span of those atoms' line-ups. That span is between single sites of a thin, relaxed slab, and isn't the mean's error. In 173 test designs the innermost atoms alone moved the mean by at most about 0.25 eV.", "bulk_HSE06_and_r2SCAN_edges_seconds_on_16_CPUs": 61, "crystals": ["SrZrO₃ is indexed in Pnma, with a = 5.824 Å, b = 8.187 Å, c = 5.776 Å, as DFT relaxed it. It started from the Crystallography Open Database's entry 1528398, which PET-MAD relaxed first."], "structure_relaxed_by_PET_MAD": {"cell_angstrom": [[0.0, 8.187, 0.0], [-8.203, 0.0, 0.0], [0.0, 0.0, 26.211]], "elements": ["Sr", "Sr", "O", "O", "O", "O", "Sr", "Sr", "O", "O", "O", "O", "Zr", "Zr", "Zr", "Zr", "O", "O", "O", "O", "Sr", "Sr", "O", "O", "O", "O", "Sr", "Sr", "O", "O", "O", "O", "Zr", "Zr", "Zr", "Zr", "O", "O", "O", "O", "Mo", "Mo", "Mo", "Mo", "Mo", "Mo", "Mo", "Mo", "Mo", "Mo", "Mo", "Mo", "Mo", "Mo", "Mo", "Mo", "Mo", "Mo", "Mo", "Mo", "Mo", "Mo", "Mo", "Mo", "Mo", "Mo", "Mo", "Mo", "Mo", "Mo", "Mo", "Mo", "Mo", "Mo", "Mo", "Mo"], "positions_angstrom": [[-2.002, 6.142, 5.512], [-6.499, 6.141, 5.531], [-3.818, 3.743, 5.502], [-3.817, 0.35, 5.502], [-0.202, 4.5, 5.5], [-0.201, 7.784, 5.501], [-5.771, 2.047, 5.718], [-1.976, 2.047, 5.717], [-7.9, 2.047, 7.051], [-6.089, 4.44, 7.231], [-6.089, 7.843, 7.231], [-3.619, 6.141, 7.321], [-8.147, 0.014, 7.489], [-8.147, 4.08, 7.488], [-4.026, 8.182, 7.489], [-4.026, 4.1, 7.489], [-4.418, 2.047, 7.766], [-1.981, 3.769, 7.832], [-1.981, 0.325, 7.832], [-0.16, 6.141, 7.92], [-6.147, 6.13, 9.506], [-2.165, 6.136, 9.456], [-7.806, 3.761, 9.627], [-7.774, 0.371, 9.646], [-4.373, 4.411, 9.606], [-4.334, 7.817, 9.588], [-1.799, 2.051, 9.695], [-5.919, 2.073, 9.776], [-3.776, 2.038, 11.065], [-1.944, 4.305, 11.1], [-1.899, 7.978, 11.13], [-7.662, 6.165, 11.668], [-3.93, 8.192, 11.565], [-8.088, -0.009, 11.659], [-8.143, 4.153, 11.627], [-3.945, 4.042, 11.633], [-0.391, 2.08, 12.392], [-6.116, 3.611, 11.927], [-5.987, 0.506, 11.931], [-4.378, 6.121, 11.935], [-8.304, 9.055, 14.298], [-7.415, 6.121, 14.077], [-6.248, 11.68, 14.0], [-11.088, 8.909, 14.314], [-10.104, 6.16, 14.223], [-9.281, 11.527, 14.172], [-5.648, 8.849, 14.034], [-12.819, 6.19, 14.021], [-11.94, 11.61, 14.406], [-7.348, 10.301, 16.285], [-6.482, 7.511, 16.221], [-5.572, 4.85, 16.269], [-10.106, 10.275, 16.359], [-9.186, 7.508, 16.272], [-8.244, 4.785, 16.23], [-12.895, 10.259, 16.337], [-11.976, 7.566, 16.265], [-11.016, 4.875, 16.302], [-8.297, 8.908, 18.488], [-7.385, 6.179, 18.488], [-6.474, 11.637, 18.488], [-11.031, 8.908, 18.488], [-10.119, 6.179, 18.488], [-9.208, 11.637, 18.488], [-5.562, 8.908, 18.488], [-12.854, 6.179, 18.488], [-11.942, 11.637, 18.488], [-7.385, 10.272, 20.711], [-6.474, 7.543, 20.711], [-5.562, 4.814, 20.711], [-10.119, 10.272, 20.711], [-9.208, 7.543, 20.711], [-8.296, 4.814, 20.711], [-12.854, 10.272, 20.711], [-11.942, 7.543, 20.711], [-11.031, 4.814, 20.711]]}, "structure_relaxed_by_DFT": {"cell_angstrom": [[0.0, 8.187, 0.0], [-8.203, 0.0, 0.0], [0.0, 0.0, 26.211]], "elements": ["Sr", "Sr", "O", "O", "O", "O", "Sr", "Sr", "O", "O", "O", "O", "Zr", "Zr", "Zr", "Zr", "O", "O", "O", "O", "Sr", "Sr", "O", "O", "O", "O", "Sr", "Sr", "O", "O", "O", "O", "Zr", "Zr", "Zr", "Zr", "O", "O", "O", "O", "Mo", "Mo", "Mo", "Mo", "Mo", "Mo", "Mo", "Mo", "Mo", "Mo", "Mo", "Mo", "Mo", "Mo", "Mo", "Mo", "Mo", "Mo", "Mo", "Mo", "Mo", "Mo", "Mo", "Mo", "Mo", "Mo", "Mo", "Mo", "Mo", "Mo", "Mo", "Mo", "Mo", "Mo", "Mo", "Mo"], "positions_angstrom": [[-2.002, 6.142, 5.512], [-6.499, 6.141, 5.531], [-3.818, 3.743, 5.502], [-3.817, 0.35, 5.502], [-0.202, 4.5, 5.5], [-0.201, 7.784, 5.501], [-5.771, 2.047, 5.718], [-1.976, 2.047, 5.717], [-7.9, 2.047, 7.051], [-6.089, 4.44, 7.231], [-6.089, 7.843, 7.231], [-3.619, 6.141, 7.321], [-8.147, 0.014, 7.489], [-8.147, 4.08, 7.488], [-4.026, 8.182, 7.489], [-4.026, 4.1, 7.489], [-4.418, 2.047, 7.766], [-1.981, 3.769, 7.832], [-1.981, 0.325, 7.832], [-0.16, 6.141, 7.92], [-6.157, 6.128, 9.503], [-2.178, 6.137, 9.442], [-7.813, 3.761, 9.619], [-7.767, 0.369, 9.631], [-4.394, 4.432, 9.584], [-4.344, 7.79, 9.572], [-1.767, 2.057, 9.682], [-5.932, 2.079, 9.756], [-3.777, 2.041, 10.989], [-1.953, 4.315, 11.075], [-1.892, 7.986, 11.125], [-7.648, 6.166, 11.688], [-3.912, 8.219, 11.53], [-8.088, -0.003, 11.65], [-8.159, 4.155, 11.626], [-3.945, 4.022, 11.599], [-0.395, 2.076, 12.351], [-6.13, 3.604, 11.901], [-5.969, 0.504, 11.904], [-4.361, 6.123, 11.92], [-8.31, 9.011, 14.276], [-7.409, 6.124, 14.039], [-6.257, 11.657, 13.967], [-11.054, 8.896, 14.264], [-10.107, 6.164, 14.202], [-9.277, 11.486, 14.137], [-5.634, 8.859, 13.974], [-12.793, 6.193, 13.977], [-11.919, 11.592, 14.357], [-7.351, 10.302, 16.255], [-6.476, 7.509, 16.184], [-5.554, 4.846, 16.236], [-10.096, 10.255, 16.302], [-9.198, 7.473, 16.255], [-8.245, 4.759, 16.2], [-12.884, 10.24, 16.298], [-11.965, 7.573, 16.227], [-10.996, 4.861, 16.258], [-8.289, 8.898, 18.417], [-7.378, 6.169, 18.417], [-6.466, 11.627, 18.417], [-11.024, 8.898, 18.417], [-10.112, 6.169, 18.417], [-9.201, 11.627, 18.417], [-5.555, 8.898, 18.417], [-12.846, 6.169, 18.417], [-11.935, 11.627, 18.417], [-7.378, 10.262, 20.64], [-6.466, 7.533, 20.64], [-5.555, 4.804, 20.64], [-10.112, 10.262, 20.64], [-9.201, 7.533, 20.64], [-8.289, 4.804, 20.64], [-12.846, 10.262, 20.64], [-11.935, 7.533, 20.64], [-11.024, 4.804, 20.64]]}, "notes_on_the_results": {"warnings": ["The ceramic's top, from which the height is taken, is at its highest O, and 0.34 Å above the bare face's. Of the atoms in its outer 1 Å, 4 of 8 O have risen by 0.11 to 0.56 Å, 2 of 4 Zr have risen by 0.12 to 0.14 Å and 3 of 8 O have sunk by 0.15 to 0.41 Å. The rest have kept their heights within 0.1 Å."]}, "run_times": ["search of a film's placings with PET-MAD (76 atoms): 77 s on 16 vCPUs (AMD EPYC).", "r²SCAN+rVV10 relaxation of a slab, 5 runs (36 to 76 atoms): 25 to 221 s each on 16 vCPUs (AMD EPYC).", "r²SCAN+rVV10 levels of a slab (76 atoms): 43 s on 16 vCPUs (AMD EPYC)."]}